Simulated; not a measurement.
{"material": "amorphous SiO₂/largely crystalline HfO₂ with an oxide layer of 75% Gd and 25% V", "family": "dipole layers between amorphous silica and largely crystalline hafnia", "design": {"dopant": "V", "codopant": "Gd", "share": 75}, "added_cations_1e14_per_cm2": {"Gd": 5.44, "V": 1.81}, "method": "Learned potentials made this structure. NEP89 quenched the two films, and PET-MAD relaxed them, and then, with every mass set to 25 u, melted the middle of the stack at 5000 K, held it at 3200 K for 4.5 ps, cooled it to 1400 K in 9 ps and then to 100 K, and relaxed it. r²SCAN in VASP at 420 eV (PAW, Γ point, dipole correction) then relaxed it for up to 12 steps, towards 0.12 eV/Å. Atoms tagged 0 stayed where the potentials put them, and those tagged 2 moved as one body. A threshold shift is the vacuum step of a blank, which is the same stack with a layer of HfO₂, less this stack's. The learned potential is poor for open 4f shells, so it melted Y in place of Gd, and only the DFT relaxation tells the two apart. There Gd is trivalent, with its 4f electrons held in the core, so their levels are left out of the gap. Our DFT code has no PAW file of Eu, Gd or Yb with 4f in the core, so VASP calculated these cells. The undoped ones are our DFT code's.", "check_against_measurements": "This method missed its check: for six elements, differences between mean shifts were 0.32 V off, where 0.25 was allowed and predicting no change gives 0.44. That supports a large change's direction, and not its size. The other quantities are unchecked. Measured with Gd alone, in other stacks: about −0.35 V from a cap of unknown dose, though +0.11 V without the gate's silicon overlayer (Caraveo-Frescas et al., Applied Physics Letters, 2012). No measured shift was compared for V.", "limits": "There is no silicon channel, gate metal or fixed charge, and the layer was put at the interface by hand. The potentials have no explicit long-range electrostatics. PET-MAD's energies favour large dipoles more than r²SCAN's do, so it probably exaggerates differences between layers. The slab's free faces can set its gap. The melt's height is fixed by an assumed volume for each oxide, which the added thickness mostly repeats.", "note": "This is one small glass. Its step scatters from glass to glass by 0.6 to 1.2 V, depending on the layer, so only the mean of many is a prediction. A state's shares are of its weight inside VASP's PAW spheres, and another division would give other shares.", "zero_of_the_shifts": "The blank only adds HfO₂ to HfO₂, which should shift nothing, yet its vacuum step lies 0.26 ± 0.05 V from that of the stack with no layer, for an unknown cause. So the zero of these shifts is unsure by about that much, and those from the blank were mostly more negative than the measured ones.", "threshold_shift_of_all_cells_V": {"mean": -0.349, "standard_error": 0.066, "cells": 128, "mean_from_the_stack_with_no_layer": -0.084}, "r2SCAN": {"vacuum_step_hafnia_less_silica_eV": -1.239, "slab_gap_eV": 2.147, "highest_filled_state_shares": {"Si": 0.0, "O": 0.87, "Hf": 0.01, "Gd": 0.11, "V": 0.01}, "lowest_empty_state_shares": {"Si": 0.01, "O": 0.17, "Hf": 0.02, "Gd": 0.03, "V": 0.78}, "threshold_shift_V": 0.277, "largest_force_left_eV_per_angstrom": 0.405, "dopants": {"Gd": {"effective_coordination_number": 5.29, "oxygen_bond_angstrom": 2.285, "share_of_its_oxygens_on_Si": 0.46, "share_of_its_oxygens_on_Hf": 0.5}, "V": {"effective_coordination_number": 3.51, "oxygen_bond_angstrom": 1.698, "share_of_its_oxygens_on_Si": 0.29, "share_of_its_oxygens_on_Hf": 0.14}}, "Si_O_Si_bridges": 39, "oxygens_on_one_Si": 18, "O_O_bonds": 0}, "structure_from_the_learned_potentials": {"cell_angstrom": [10.5, 10.5, 29.0], "elements": "Si O Si O O Si Si O Si O O O O Si O Si O O O O Si O Si O O Si Si Si O O O O Si O O Si O O O Si O O O Si O Si O O O O O O O Si Si O O O O O O O Si Si Si O Si O O Si O O Hf Hf Hf Hf Hf O O O Hf Hf O Hf Hf O O O O O O Hf O O O O O O Hf Hf O Hf O O O O O O Hf O O O Hf O Hf O Hf Hf O O O O O Hf O Hf O O O O O Hf Hf O Hf Hf O O O O O O O O O O Gd Gd V O O Gd O O Gd O O O O Gd Gd O O O O V", "tags": "1111001010010000000001011110000101010010101000101011001100011111111100112221222221112211211212121111121211121212221211212212121212211221211121221111111111111111111111", "positions_angstrom": [[7.014, 4.763, 8.922], [6.886, 2.686, 11.692], [7.304, 9.581, 15.03], [4.192, 6.071, 14.074], [0.617, 8.298, 5.595], [5.634, 7.336, 8.276], [4.356, 4.597, 10.456], [6.863, 6.361, 8.726], [0.648, 6.215, 16.481], [8.092, 10.269, 7.672], [0.619, 5.64, 5.731], [4.868, 7.944, 9.589], [3.835, 1.949, 5.105], [0.667, 4.243, 6.561], [4.625, 6.351, 7.45], [8.202, 0.136, 6.077], [4.425, 3.103, 7.346], [7.179, 9.641, 5.265], [0.771, 4.534, 8.159], [8.822, 2.155, 8.306], [4.677, 1.736, 8.185], [5.58, 4.221, 9.48], [8.435, 2.931, 6.939], [4.467, 0.92, 13.391], [4.178, 0.4, 17.206], [3.949, 6.615, 12.598], [2.85, 2.355, 10.678], [1.352, 7.004, 6.191], [7.817, 1.752, 5.954], [5.42, 7.312, 5.104], [9.778, 3.491, 6.239], [6.673, 9.102, 11.089], [3.579, 0.453, 5.748], [8.74, 6.371, 18.336], [2.006, 3.444, 6.128], [5.133, 8.707, 10.997], [9.753, 10.49, 5.597], [1.272, 7.04, 7.825], [4.259, 10.117, 11.238], [5.799, 8.831, 5.67], [4.72, 8.009, 12.396], [2.869, 7.014, 5.643], [8.72, 8.902, 15.559], [7.788, 0.97, 8.72], [6.238, 1.427, 8.509], [0.658, 9.84, 6.093], [8.091, 4.484, 10.11], [2.009, 0.063, 5.538], [0.716, 5.805, 10.522], [0.725, 9.852, 7.702], [8.072, 0.554, 10.237], [2.331, 9.677, 13.375], [3.978, 0.544, 7.326], [3.627, 3.347, 5.951], [1.138, 7.246, 11.261], [1.619, 8.293, 10.049], [5.976, 8.555, 7.263], [4.214, 4.76, 5.352], [7.401, 4.099, 7.462], [10.471, 7.923, 12.15], [1.321, 4.72, 16.326], [3.698, 1.742, 9.479], [8.121, 3.646, 11.512], [1.448, 4.692, 9.613], [3.332, 0.114, 12.6], [3.055, 4.984, 9.543], [0.682, 8.41, 8.676], [1.454, 3.148, 10.329], [4.566, 9.791, 5.187], [4.319, 6.324, 5.847], [7.477, 10.046, 13.519], [9.694, 8.358, 9.26], [6.87, 4.459, 22.365], [9.457, 2.705, 23.463], [4.207, 9.708, 23.456], [2.613, 4.364, 18.034], [9.459, 9.705, 23.461], [8.31, 0.959, 23.889], [5.461, 6.206, 21.88], [2.739, 6.208, 22.076], [1.623, 4.458, 22.367], [4.967, 6.123, 15.866], [3.921, 2.901, 18.504], [0.115, 2.836, 19.656], [9.456, 6.204, 23.462], [5.501, 4.461, 23.84], [6.763, 7.893, 20.302], [9.409, 8.285, 19.925], [0.25, 7.96, 23.829], [1.865, 9.689, 18.344], [6.86, 0.917, 20.231], [1.623, 7.959, 22.359], [4.151, 0.987, 20.088], [8.309, 4.458, 23.891], [6.471, 0.194, 15.918], [0.25, 4.454, 23.837], [4.461, 8.399, 18.918], [1.455, 7.824, 20.151], [10.187, 6.361, 19.8], [2.874, 1.028, 18.676], [1.336, 1.052, 20.209], [6.872, 7.953, 22.361], [9.657, 6.324, 15.92], [2.736, 2.71, 22.079], [9.386, 0.308, 19.324], [10.188, 0.32, 12.456], [0.595, 2.485, 13.712], [0.212, 2.7, 21.881], [5.511, 2.416, 19.764], [7.991, 6.204, 22.069], [6.194, 6.352, 17.735], [5.457, 2.716, 21.88], [6.873, 0.958, 22.361], [2.736, 9.709, 22.068], [0.424, 9.686, 19.811], [5.499, 0.96, 23.828], [5.306, 9.216, 17.152], [7.783, 9.644, 19.694], [8.31, 7.951, 23.889], [9.507, 2.921, 18.004], [7.986, 2.71, 22.074], [3.06, 7.962, 23.886], [6.476, 2.622, 17.957], [4.207, 2.71, 23.466], [1.421, 7.619, 16.164], [1.621, 0.958, 22.362], [3.97, 7.75, 16.564], [3.06, 0.957, 23.887], [3.54, 5.991, 18.898], [0.209, 9.709, 21.876], [5.501, 7.959, 23.832], [7.997, 7.259, 16.672], [5.432, 6.544, 19.614], [3.059, 4.462, 23.896], [4.208, 6.209, 23.465], [2.601, 7.782, 18.196], [5.459, 9.704, 21.873], [1.496, 4.295, 19.96], [1.523, 2.498, 17.982], [6.284, 4.513, 20.045], [0.216, 6.204, 21.882], [7.202, 8.982, 17.913], [0.25, 0.953, 23.835], [7.983, 9.706, 22.079], [7.052, 5.729, 15.446], [6.223, 3.32, 14.574], [6.309, 0.719, 12.093], [0.147, 2.49, 16.108], [7.573, 4.285, 14.506], [3.878, 3.353, 11.403], [4.76, 5.717, 11.506], [7.884, 4.304, 18.388], [2.261, 1.238, 11.734], [8.13, 4.62, 12.862], [8.908, 9.164, 11.057], [9.365, 4.486, 20.064], [0.952, 6.287, 18.155], [8.716, 3.489, 15.394], [0.453, 0.479, 15.707], [5.308, 2.139, 16.261], [0.558, 9.266, 14.591], [4.111, 4.499, 16.524], [2.395, 6.787, 12.203], [6.315, 8.248, 15.519], [9.552, 2.831, 11.556], [0.32, 1.849, 12.244]]}, "structure_after_r2SCAN": {"cell_angstrom": [10.5, 10.5, 29.0], "elements": "Si O Si O O Si Si O Si O O O O Si O Si O O O O Si O Si O O Si Si Si O O O O Si O O Si O O O Si O O O Si O Si O O O O O O O Si Si O O O O O O O Si Si Si O Si O O Si O O Hf Hf Hf Hf Hf O O O Hf Hf O Hf Hf O O O O O O Hf O O O O O O Hf Hf O Hf O O O O O O Hf O O O Hf O Hf O Hf Hf O O O O O Hf O Hf O O O O O Hf Hf O Hf Hf O O O O O O O O O O Gd Gd V O O Gd O O Gd O O O O Gd Gd O O O O V", "tags": "1111001010010000000001011110000101010010101000101011001100011111111100112221222221112211211212121111121211121212221211212212121212211221211121221111111111111111111111", "positions_angstrom": [[7.054, 4.781, 8.884], [6.979, 2.769, 11.434], [7.584, 9.438, 14.695], [4.349, 5.843, 13.786], [0.617, 8.298, 5.595], [5.634, 7.336, 8.276], [4.441, 4.615, 10.344], [6.863, 6.361, 8.726], [0.906, 5.954, 16.046], [8.092, 10.269, 7.672], [0.619, 5.64, 5.731], [4.849, 8.001, 9.545], [3.835, 1.949, 5.105], [0.667, 4.243, 6.561], [4.625, 6.351, 7.45], [8.202, 0.136, 6.077], [4.425, 3.103, 7.346], [7.179, 9.641, 5.265], [0.771, 4.534, 8.159], [8.822, 2.155, 8.306], [4.677, 1.736, 8.185], [5.651, 4.159, 9.409], [8.435, 2.931, 6.939], [4.613, 0.975, 13.441], [4.336, 0.131, 16.689], [4.081, 6.605, 12.428], [2.992, 2.401, 10.724], [1.352, 7.004, 6.191], [7.817, 1.752, 5.954], [5.42, 7.312, 5.104], [9.778, 3.491, 6.239], [6.749, 9.061, 10.982], [3.579, 0.453, 5.748], [9.021, 6.126, 17.819], [2.006, 3.444, 6.128], [5.208, 8.736, 10.946], [9.753, 10.49, 5.597], [1.272, 7.04, 7.825], [4.437, 10.2, 11.237], [5.799, 8.831, 5.67], [4.802, 8.033, 12.346], [2.869, 7.014, 5.643], [8.976, 8.74, 15.224], [7.788, 0.97, 8.72], [6.238, 1.427, 8.509], [0.658, 9.84, 6.093], [8.219, 4.597, 9.987], [2.009, 0.063, 5.538], [0.783, 5.777, 10.502], [0.725, 9.852, 7.702], [8.089, 0.538, 10.223], [2.568, 9.586, 13.243], [3.978, 0.544, 7.326], [3.627, 3.347, 5.951], [1.233, 7.22, 11.208], [1.657, 8.301, 10.019], [5.976, 8.555, 7.263], [4.214, 4.76, 5.352], [7.401, 4.099, 7.462], [10.619, 7.871, 12.179], [1.528, 4.447, 15.882], [3.757, 1.757, 9.504], [8.306, 3.606, 11.267], [1.492, 4.661, 9.588], [3.507, 0.15, 12.593], [3.098, 4.912, 9.462], [0.696, 8.406, 8.659], [1.553, 3.129, 10.375], [4.566, 9.791, 5.187], [4.319, 6.324, 5.847], [7.839, 9.968, 13.204], [9.72, 8.303, 9.244], [7.145, 4.174, 21.834], [9.732, 2.42, 22.933], [4.482, 9.423, 22.925], [2.837, 4.104, 17.599], [9.734, 9.42, 22.93], [8.585, 0.674, 23.358], [5.736, 5.921, 21.35], [3.014, 5.922, 21.545], [1.898, 4.174, 21.837], [5.194, 5.864, 15.532], [4.125, 2.652, 18.1], [0.401, 2.57, 19.217], [9.731, 5.919, 22.932], [5.776, 4.176, 23.309], [7.045, 7.591, 19.79], [9.676, 8.006, 19.453], [0.526, 7.675, 23.299], [2.14, 9.41, 17.866], [7.153, 0.642, 19.717], [1.898, 7.674, 21.829], [4.47, 0.647, 19.525], [8.584, 4.174, 23.361], [6.715, 0.036, 15.537], [0.525, 4.169, 23.306], [4.738, 8.12, 18.453], [1.722, 7.55, 19.651], [10.428, 6.092, 19.312], [3.118, 0.771, 18.201], [1.602, 0.756, 19.712], [7.147, 7.668, 21.83], [9.959, 6.257, 15.417], [3.011, 2.425, 21.549], [9.66, -0.032, 18.755], [10.4, 0.288, 12.056], [0.486, 2.522, 13.405], [0.487, 2.416, 21.351], [5.779, 2.132, 19.235], [8.266, 5.919, 21.539], [6.469, 6.073, 17.264], [5.732, 2.431, 21.349], [7.148, 0.673, 21.831], [3.011, 9.424, 21.537], [0.683, 9.399, 19.298], [5.774, 0.675, 23.298], [5.532, 9.015, 16.693], [8.05, 9.364, 19.217], [8.585, 7.666, 23.358], [9.696, 2.451, 17.68], [8.261, 2.425, 21.544], [3.335, 7.677, 23.356], [6.647, 2.351, 17.429], [4.482, 2.425, 22.935], [1.79, 7.309, 15.79], [1.896, 0.673, 21.831], [4.262, 7.525, 16.127], [3.335, 0.672, 23.356], [3.827, 5.716, 18.404], [0.484, 9.424, 21.345], [5.776, 7.674, 23.302], [8.242, 7.068, 16.235], [5.714, 6.255, 19.138], [3.334, 4.176, 23.366], [4.483, 5.924, 22.935], [2.885, 7.514, 17.771], [5.734, 9.419, 21.342], [1.799, 4.026, 19.528], [1.759, 2.266, 17.542], [6.575, 4.228, 19.545], [0.491, 5.918, 21.352], [7.421, 8.723, 17.46], [0.525, 0.668, 23.305], [8.258, 9.42, 21.548], [7.229, 5.654, 14.929], [6.633, 3.068, 14.173], [6.497, 0.784, 11.996], [0.317, 2.216, 15.755], [7.892, 4.165, 14.247], [3.998, 3.445, 11.403], [4.888, 5.835, 11.242], [8.161, 3.988, 17.821], [2.463, 1.293, 11.792], [8.595, 4.455, 12.665], [8.956, 9.113, 11.085], [9.671, 4.228, 19.533], [1.213, 5.982, 17.714], [8.93, 3.565, 15.424], [0.609, 0.211, 15.368], [5.341, 1.93, 15.706], [0.793, 8.924, 14.338], [4.322, 4.212, 16.084], [2.516, 6.756, 12.098], [6.58, 8.113, 15.077], [9.636, 2.678, 11.086], [0.437, 1.853, 11.909]]}, "run_times": ["melt and quench of 2 cells with the learned potential PET-MAD, 64 runs (166 atoms): 2,123 to 7,068 s each on 4 vCPUs (AMD EPYC, Intel Xeon).", "r²SCAN relaxation in VASP, 128 runs (166 atoms): 1,186 to 7,533 s each on 16 vCPUs (AMD EPYC, Intel Xeon).", "HSE06 single point in VASP, 4 runs (166 atoms): 1,596 to 2,105 s each on 16 vCPUs (AMD EPYC)."]}